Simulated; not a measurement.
{"formula": "Ca3IrN3", "space_group": "Cmcm", "property": "electric field gradients and quadrupole couplings", "method": {"name": "r²SCAN", "program": "dft", "known_error": "These runs use's own PAW data, which differ from the ground state's."}, "notes": ["The gradients are for atoms at rest. Vzz is the tensor's principal value of largest size. A coupling is the size of eQVzz/h, for the isotope's tabulated quadrupole moment Q (Stone, IAEA, INDC(NDS)-0833, 2021). A site's number counts its element's sites in the structure's order.", "Spin–orbit coupling is left out, which can move the gradients at and beside Ir. In our tests it moved some heavy elements' by next to nothing, and Bi's in Bi₂Se₃ by over half."], "structure": {"cell": {"a": 8.499, "b": 10.345, "c": 4.948}, "sites": [["Ca", "4c", 0, 0.1067, 0.25], ["Ca", "8g", 0.2136, 0.3841, 0.25], ["Ir", "4c", 0, 0.6953, 0.25], ["N", "4c", 0, 0.8798, 0.25], ["N", "8g", 0.2061, 0.6213, 0.25]], "relaxed_in": "r²SCAN", "starting_structure": "a calculated one from the Open Quantum Materials Database"}, "values": {"sites": {"Ca1": {"Vzz_1e21_V_per_m2": -4.32, "asymmetry": 0.59, "isotope": "43Ca", "quadrupole_coupling_size_MHz": 4.26, "highest_NQR_line_MHz": 0.879}, "Ca2": {"Vzz_1e21_V_per_m2": -4.56, "asymmetry": 0.44, "isotope": "43Ca", "quadrupole_coupling_size_MHz": 4.5, "highest_NQR_line_MHz": 0.945}, "Ir": {"Vzz_1e21_V_per_m2": 23.8, "asymmetry": 0.09, "Vzz_axis": "along b (towards a neighbouring N)", "isotope": "191Ir", "quadrupole_coupling_size_MHz": 469, "highest_NQR_line_MHz": 235}, "N1": {"Vzz_1e21_V_per_m2": -4.7, "asymmetry": 0.64, "isotope": "14N", "quadrupole_coupling_size_MHz": 2.33, "highest_NQR_line_MHz": 2.12}, "N2": {"Vzz_1e21_V_per_m2": -5.05, "asymmetry": 0.59, "isotope": "14N", "quadrupole_coupling_size_MHz": 2.49, "highest_NQR_line_MHz": 2.24}}}, "ground_state": {"method": "r²SCAN", "program": "dft", "energy_above_hull_meV_per_atom": 0, "magnetic_order": "none"}, "notes_on_the_results": {"notes": ["By Löwdin's projections in the DFT code, Ir's d orbitals hold 7.50 electrons, and dxy + dx²−y² − (dxz + dyz)/2 − dz² is +0.53, with z along the axis of Vzz. These counts move charge from anions to cations, so they compare only between sites with like neighbours, and to about 0.03 electron. A positive imbalance makes Vzz more positive, but uneven p orbitals, which aren't counted, often outweigh it.", "The gradient at Ir is less sure than the known error says.", "At Ca1, Ca2, N1 and N2, a coarser mesh of k-points may change the gradient by up to a quarter, or by 0.04 × 10²¹ V/m² where it is small."]}, "run_times": {"this_property": ["r²SCAN single point with electric field gradients (14 atoms, 840 k-points): 1.8 min on 4 vCPUs (Intel Xeon).", "r²SCAN single point with electric field gradients on a coarser k-mesh as a check (14 atoms, 432 k-points): 66 s on 4 vCPUs (Intel Xeon).", "r²SCAN single point (14 atoms, 432 k-points): 11 s on 16 vCPUs (AMD EPYC).", "Together these used 14 vCPU-minutes."]}}